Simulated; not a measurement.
{"formula": "ZrSe2", "space_group": "P-3m1", "property": "a calculation that gave no result", "of": {"calculation": "a search for hops in a learned potential", "settings": {"ion": "Se", "by": "interstitial"}}, "method": {"name": "a search for hops in a learned potential, for the crystal as relaxed in r²SCAN+rVV10", "program": "UPET 0.3.1, and the DFT code"}, "caution": "The crystal's structure or ground state is in some doubt; see the notes after the results.", "structure": {"cell": {"a": 3.788, "c": 6.183}, "sites": [["Zr", "1a", 0, 0, 0], ["Se", "2d", "1/3", "2/3", 0.2537]], "relaxed_in": "r²SCAN+rVV10", "starting_structure": "a calculated one from the Materials Project"}, "ground_state": {"method": "r²SCAN+rVV10", "program": "dft", "energy_above_hull_meV_per_atom": 0, "magnetic_order": "none"}, "notes_on_the_results": {"notes": ["No barrier is given for interstitial Se, since the search in the learned potential failed to reach the saddle of a hop that may decide the barrier, and a second search, in PET-OMat, gave no sound path either. So DFT had no sound path to calculate. The search ran in the learned potential PET-MAD, in a supercell of 54 atoms that repeats every 11.4 Å, with the crystal's lattice held. The interstitial and its saddles were then relaxed again in a cell of 324 atoms (19.7 Å), whose energies are given. The potential has no notion of charge. The interstitial is a pair of Se atoms 2.33 Å apart that share one Se site. Energies are counted from the interstitial's lowest form. The lowest hops are one in which 3 atoms move together, by 1.46, 1.23 and 1.20 Å, with its saddle at 0.40 eV; one in which 3 atoms move, but not in step, by 3.31, 1.23 and 1.20 Å, at 0.44 eV; one in which 3 atoms move together, by 3.32, 1.23 and 1.20 Å, at 1.00 eV in the smaller cell; one in which 4 atoms move, but not in step, by 3.72, 3.01, 1.23 and 1.20 Å, at 1.61 eV; one in which 3 atoms move together, by 4.02, 1.20 and 1.20 Å, at 1.62 eV. A saddle that is given only for the smaller cell couldn't be followed into the larger. Of 40 candidate hops, 7 were followed to a saddle. As the potential relaxes them, without DFT, the hops that it followed to a saddle cross the crystal along a, or along a like direction in a separate row at 0.40 eV, which is at best an upper limit. That figure doesn't count as a value. Halfway along, and roughly relaxed by the potential in the smaller cell, one hop whose saddle wasn't reached lies at 0.19 eV. The search broke down there, so that is no result. Its band had its highest image at 15.78 eV when given up, which is no result either. The search was then repeated with PET-OMat as the potential. As the potential relaxes them, without DFT, the hops that it followed to a saddle cross the crystal along a, or along a like direction in a separate row at 0.40 eV. That figure doesn't count as a value. Every barrier, place, length and energy here, but the perfect crystal's, comes from structures that the learned potential relaxed and DFT didn't. Fixed settings of the search for hops, unless a run says otherwise: BFGS relaxes the defect's forms to 0.015 eV/Å or for 150 steps, whichever comes first. Each hop is first relaxed halfway along, in up to 5 of the roomiest ways past the atoms in between. Only hops that may bear on a barrier, and a few more, get a band, by one of those ways. Another way gets one only if its middle lies below that band's top, so a lower way can be missed. A band starts with 5 to 9 images between its ends, and has springs of 1 eV/Å² and the improved tangent. FIRE moves it to 0.3 eV/Å or for 25 steps, and then, with its top image climbing and looser limits for the others, to 0.04 eV/Å or for 80 steps. A band that passes a resting place is split there. A top image that hasn't settled is then moved on its own, by BFGS. A hop is given up if its ends relax to other places, if over 0.12 eV/Å is left on its top image, or if an atom jumps over 2.2 Å between images. In a larger cell BFGS relaxes each form and saddle to 0.01 eV/Å or for 110 steps, with a saddle kept from moving along its band. Any band still running 120 minutes into the search is stopped, and so is any relaxation at 180 minutes. Within one search, any second potential only recalculates the energies, with no atom moved, and its figures aren't given here.", "The remaining notes are on the crystal's structure and ground state.", "At its size, the gap in r²SCAN+rVV10 is typically 20 to 40% too narrow, by our tests, and can be under half the real one."]}, "run_times": {"this_calculation": ["The learned potential PET-MAD, relaxations and nudged elastic bands for an interstitial's hops, then single points of the smaller cell in PET-OMat (55 atoms, at least 7 paths, minima and saddles relaxed again with 325 atoms): 51 min on 16 vCPUs (AMD EPYC).", "The learned potential PET-OMat, relaxations and nudged elastic bands for an interstitial's hops, then single points of the smaller cell in PET-MAD (55 atoms, at least 4 paths, minima and saddles relaxed again with 325 atoms): 26 min on 16 vCPUs (AMD EPYC).", "Together these used 21 vCPU-hours."]}}